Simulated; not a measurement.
{"formula": "Ba2Ni2Cu", "space_group": "R-3m", "property": "surface energy and work function", "of": {"face": "(0 0 0 1)", "termination": "Ba, with Ni at 2.21 Å beneath it as cut"}, "method": {"name": "r²SCAN+rVV10 on a slab", "program": "dft", "known_error": "In our r²SCAN tests, work functions were 0.2 eV too low on average and up to 0.7 (37 faces of 16 crystals), and five elements' mean surface energies within 21% of measurement; compounds' are untested."}, "notes": ["The slab was started in the crystal's magnetic order, and no other was tried at the face.", "The surface stress is rough: in our test on one face of a metal, it went from 0.8 to 1.9 N/m with the mesh and the thickness.", "Layers, chains or molecules can stay where the learned potential left them, with forces under the limit, so the outer atoms' moves are unsure.", "The cut breaks no bond between nearest neighbours.", "The slab is bare and stoichiometric. A learned potential (PET-OMat) chose its cut and starting positions, from which r²SCAN+rVV10 relaxed it. A reconstruction may have been missed, and no other thickness was tried."], "caution": "The crystal's structure or ground state is in some doubt; see the notes after the results.", "values": {"surface_energy_J_per_m2": 0.32, "cleavage_energy_meV_per_A2": 39.8, "work_function_eV": 2.81, "tensile_surface_stress_averaged_over_directions_N_per_m": -0.3, "outer_atoms_move_out_from_slab_middle_A": {"Ba": -0.04}}, "structure": {"cell": {"a": 4.189, "c": 27.378}, "sites": [["Ba", "6c", 0, 0, 0.4236], ["Ni", "6c", 0, 0, 0.3239], ["Cu", "3a", 0, 0, 0]], "relaxed_in": "r²SCAN+rVV10", "starting_structure": "a calculated one from the Alexandria database", "slab": {"atoms": 20, "thickness_A": 18.3, "surface_cell": {"a": 4.19, "b": 7.26, "gamma": 90.0}}}, "ground_state": {"method": "r²SCAN+rVV10", "program": "dft", "energy_above_hull_meV_per_atom": 3, "magnetic_order": "none"}, "notes_on_the_results": {"notes": ["The remaining notes are on the crystal's structure and ground state.", "No moments are counted, by the atomic spheres and the net moment, but the run that gives the ground state's energy is spin-polarised, which the real crystal may not be. Its spin density's absolute value adds up to 0.13 μB per atom. Other results here may be for a state without spin."]}, "run_times": {"this_property": ["The learned potential PET-OMat, first guess at the structure, which DFT may not use (10 atoms): 11 s on 4 vCPUs (AMD EPYC).", "The learned potential PET-OMat, screening and relaxations of candidate slabs (at most 96 atoms, 14 faces): 4.1 min on 16 vCPUs (AMD EPYC).", "r²SCAN+rVV10 relaxation in a fixed cell (20 atoms, 45 k-points, spin-polarised, cell with vacuum, 7 steps): 93 s on 16 vCPUs (AMD EPYC).", "r²SCAN+rVV10 single point, 2 runs (spin-polarised): 95 s (20 atoms, 104 k-points, cell with vacuum) and 4.5 min (10 atoms, 832 k-points) on 16 vCPUs.", "Together these used 3.1 vCPU-hours."]}}